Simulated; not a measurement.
{"step": "Al(CH3)3F* + RuOF3* → Al(CH3)2F* + RuO(CH3)F3*", "face": "Ru(0001)", "about": "Part of a network of reactions for the thermal atomic layer deposition of Ru on itself. The slab was cut from the crystal at rev-vdW-DF2's lattice (a = 2.711, c = 4.276 Å), and is 6.4 Å thick, with its lowest 50% of atoms held. In rev-vdW-DF2's tests of this slab with Cl, CO and an adatom, a finer k-mesh than the energies' moved an energy of adsorption by up to 0.01 eV (0.5%), a wider cell (where the site was the same) by 0.01 eV (0.6%), and more held layers by 0.07 eV (3.3%), where the percentages are of those energies' mean size.", "method": "Plane-wave PAW DFT in our DFT code. rev-vdW-DF2 made the structures and vibrations, from starts that learned potentials proposed, and r²SCAN+rVV10, optB88-vdW and RPBE are single points on those structures. optB88-vdW is close kin to rev-vdW-DF2, so their agreement shows little, and RPBE has no dispersion, so it binds large fragments too weakly. A star marks what is adsorbed. Each fragment is alone in its cell on a clean face, where a film that grows is crowded and rough. Energies are electronic, with no zero-point energy unless they say so. The slab is Ru100, with its lowest 50 atoms held, in a cell of 1.59 nm² by 25 Å, with a dipole correction. Its k-mesh is 2×2 shifted for structures and 3×3 shifted for energies, which are extrapolated from a Gaussian smearing of 0.2 eV. Each energy had a search for lower electronic states. rev-vdW-DF2's also tested for a magnet, and the other methods have spin only where it found one. Wavenumbers are with the slab held still, so by the reduced mass the stretch of a bond to one of its atoms is too low, by up to about half where that atom is much the lighter. Reactants and products are each at their lowest found, and apart, from runs that aren't among those timed here. Atoms count as bonded within 1.22 times the sum of their covalent radii plus 0.1 Å, and hollows of different stacking aren't told apart.", "search": "The learned potential PET-MAD began 36 scans and 80 guesses with the bonds half made, and refined the lowest, which it also tried at 24 other places. Another learned potential climbed from 32 copies of the lowest tops. DFT tried 3 of the lowest paths, and a lower one may exist. Moves between sites and conformers are taken to be faster than the step. One calculator jumped between all these structures, which is the likely cause of any warning on its trajectory's energy.", "known_errors": ["Against 15 barriers of small molecules on Ru, Rh, Ir and NiAl, derived from measurements (three are those of functionals that match molecular beams, one of them RPBE), the mean absolute error was 0.41 eV (46% of the mean size) in rev-vdW-DF2, 0.50 (55%) in r²SCAN+rVV10, 0.35 (39%) in optB88-vdW and 0.16 (18%) in RPBE. On average rev-vdW-DF2 put the 7 from the gas 0.56 eV (77%) too low, the 5 splittings on the surface 0.29 eV (31%) too low and the 3 recombinations 0.28 eV (22%) too high. In rev-vdW-DF2, 29 differences between them of over 0.2 eV (0.87 on average) were 58% off, and 86% had the right sign. So rev-vdW-DF2 missed our pass mark (0.2 eV and 25%, with differences under 50% off and 85% right in sign). RPBE met it. Trends between faces are barely tested. No measured case had a halogen, a precursor or a large ligand, or was on Mo or a silicide.", "In all 26 whole reactions that were checked against tabulated enthalpies (of metal halides, carbonyls and RuO₄), all four methods put the way from the gaseous precursor to the film too far uphill, by a mean 1.6 to 1.9 eV a molecule (47% to 57% of the mean size). Their spread doesn't show this error, and how it's shared among the steps is unknown.", "A random 162 steps were searched again on PET-MAD alone, about three times as hard and from another seed. In rev-vdW-DF2 its top was over 0.1 eV lower (about 14% of a typical barrier) in 24, and that much higher in 11. Only 10 of the lower ones were converged saddles that lead to the products, and those were at most 0.5 eV lower.", "As a test of the program alone, VASP made r²SCAN+rVV10 single points on the same structures for 1099 steps of smaller fragments without spin. Its barriers differed from our DFT code's by a mean 0.004 eV (0.6% of their mean size), and by at most 0.03."], "outcome": "On the lowest proposed path DFT couldn't converge this step's saddle, so the barrier is only an estimate, which may be too high or too low. The top is no stationary point: DFT relaxed it with its reacting coordinates held where PET-MAD's path was highest, and with springs on any other bond within the adsorbate that was about to part. ", "in_rev-vdW-DF2": {"apart": {"Al(CH3)3F*": "Al to 3 Ru; C to 2 Ru (×2); H to 1 Ru (×2); F to 1 Ru", "RuOF3*": "Ru to 2 Ru; F to 1 Ru (×2); O to 1 Ru", "RuO(CH3)F3*": "Ru to 3 Ru; C to 1 Ru; H to 1 Ru; F to 1 Ru (×2); O to 3 Ru"}, "at_the_top": {"bonds_to_the_slab_Å": {"F14–Ru(s)": [2.3], "Ru15–Ru(s)": [2.49, 2.68, 2.73], "F17–Ru(s)": [2.17], "F18–Ru(s)": [2.12], "O19–Ru(s)": [1.99, 2.09, 2.29]}, "own_bonds_Å": {"Al1–C2": 2.01, "C2–H4": 1.15, "Al1–C6": 2.09, "Al1–C10": 1.96, "Al1–F14": 1.79, "C6–Ru15": 2.51, "Ru15–F16": 1.91, "Ru15–F17": 2.12, "Ru15–F18": 2.01, "Ru15–O19": 2.26}, "bader_charge_e": -1.85, "bader_charges_e": {"Al1": 2.34, "C2": -0.67, "C6": -0.68, "C10": -0.7, "F14": -0.85, "Ru15": 1.18, "F16": -0.57, "F17": -0.64, "F18": -0.6, "O19": -0.86}, "work_function_eV": {"clean": 5.29, "with_it": 5.59}, "d_band_centre_of_the_bonded_atoms_when_clean_eV": -1.46, "largest_move_of_a_slab_atom_Å": 0.12, "wavenumbers_cm-1": "172i 30 48 51 62 76 87 100 115 119 127 139 155 161 167 176 185 197 217 228 245 293 313 319 350 351 363 458 488 491 502 529 563 601 615 646 652 686 771 794 1057 1167 1272 1274 1356 1384 1400 1403 2405 2780 2859 2933 2957 3006 3016 3022 3095", "structure_Å": "Al1 0.00 0.00 3.33; C2 1.86 -0.10 2.57; H3 2.07 -1.16 2.28; H4 2.07 0.61 1.70; H5 2.66 0.20 3.26; C6 -0.78 1.93 3.08; H7 -1.73 1.57 2.66; H8 0.04 2.23 2.40; H9 -0.83 2.40 4.07; C10 -0.29 -0.68 5.14; H11 -1.36 -0.69 5.41; H12 0.09 -1.71 5.22; H13 0.24 -0.08 5.90; F14 -0.86 -1.06 2.18; Ru15 -1.72 4.03 2.08; F16 -1.75 4.56 3.91; F17 0.17 4.99 2.08; F18 -3.48 3.07 2.18; O19 -3.00 5.75 1.39; Ru(s) -0.45 -1.77 0.03; Ru(s) -3.19 2.87 0.09; Ru(s) -0.41 2.92 0.01; Ru(s) -1.75 5.28 -0.07; Ru(s) 0.90 5.27 0.06; Ru(s) -4.53 5.25 0.07; Ru(s) -3.13 7.61 0.07"}}, "notes": ["Al(CH3)2F* has no energy, as it relaxed to AlF* + 2 CH3*.", "Whatever has over nine atoms other than H is in a wider cell than the rest. Each energy is taken against its own cell's clean slab."], "doubts": ["Some of these results are doubtful; see the notes after them."], "notes_on_the_results": {"doubts": ["Al(CH3)3F* is 1.31 eV higher in rev-vdW-DF2 in the lowest pose found with no bond past the usual limit.", "Al(CH3)3F* has a pose 0.19 eV lower in rev-vdW-DF2 that counts as broken, though its Al–C distance is only 2.76 Å, so its energy depends on where a bond is taken to end."]}, "run_times": ["a search for a fragment's poses with the learned potential PET-MAD (114 atoms): 1,073 s on 16 vCPUs (AMD EPYC).", "a search for a step's saddles with the learned potential PET-MAD (119 atoms): 8,692 s on 16 vCPUs (Intel Xeon).", "rev-vdW-DF2 search for a saddle and its ends in our DFT code, with the learned potential PET-MAD choosing the steps, 2 runs (119 atoms): 3,508 to 6,917 s each on 16 vCPUs (AMD EPYC).", "rev-vdW-DF2 relaxation of a slab in our DFT code (100 atoms): 82 s on 16 vCPUs (AMD EPYC).", "rev-vdW-DF2 single point on a slab in our DFT code, with a search for lower electronic states, 2 runs (100 atoms): 47 to 779 s each on 16 vCPUs (AMD EPYC).", "r²SCAN+rVV10 single point on a slab in our DFT code, with a search for lower electronic states, 2 runs (100 to 119 atoms): 266 to 529 s each on 16 vCPUs (AMD EPYC).", "optB88-vdW single point on a slab in our DFT code, with a search for lower electronic states, 2 runs (100 to 119 atoms): 78 to 136 s each on 16 vCPUs (AMD EPYC).", "RPBE single point on a slab in our DFT code, with a search for lower electronic states, 2 runs (100 to 119 atoms): 54 to 160 s each on 16 vCPUs (AMD EPYC, Intel Xeon).", "searches for saddles and their ends with a learned potential, and not DFT (119 atoms): 44 s on one shared H100.", "a run of our DFT code that needed more memory (119 atoms): 960 s on 16 vCPUs (Intel Xeon).", "rev-vdW-DF2 single point on a slab in our DFT code, with a search for lower electronic states (119 atoms): 549 s on 32 vCPUs (Intel Xeon).", "rev-vdW-DF2 force constants of an adsorbate by finite differences in our DFT code, 4 runs (119 atoms): 486 to 1,286 s each on 16 vCPUs (AMD EPYC, Intel Xeon)."]}